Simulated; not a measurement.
{"formula": "Tl3PmSe3", "space_group": "P2_1/m", "property": "band gap", "method": {"name": "HSE06, without phonons or spin–orbit coupling, but for the values that name the coupling", "program": "our DFT code", "known_error": "In our tests on six semiconductors with 4f electrons in the core, HSE06's gap was narrower than the measured one, mostly an edge of absorption, by 0.35 eV on average and by up to 0.6."}, "notes": ["HSE06's band edges were sought on its k-mesh, at points where the ground state's bands lie at or near their edges, and where its own levels pointed to a narrower gap. So a place that symmetry doesn't fix is usually taken from those bands, and is only rough.", "Real 4f levels can lie within the gap, and absorb light below it.", "Coordinates of k are in the reciprocal axes of the conventional cell.", "The remaining notes are on the crystal's structure and ground state.", "Pm is calculated as trivalent, with its 4f electrons held in the core, so their moment and levels are left out. Its PAW file is pslibrary's, regenerated with an added f projector that was set by agreement with VASP.", "The ground state's values with spin–orbit coupling are our DFT code's without it, plus the changes that VASP finds in r²SCAN, since our DFT code can't add it with our PAW files that hold 4f electrons in the core."], "caution": "The crystal's structure or ground state is in some doubt; see the notes after the results.", "values": {"band_gap_eV": 1.46, "gap_type": "indirect", "valence_top_at": "zone-boundary point k = (0.5, 0, 0)", "conduction_bottom_at": "near k = (0, 0.46, 0)", "least_direct_gap_eV": 1.92, "least_direct_gap_at": "near k = (0.03, 0, 0.03)", "band_gap_with_spin_orbit_eV": 1.35, "least_direct_gap_with_spin_orbit_eV": 1.79}, "structure": {"cell": {"a": 8.855, "b": 4.263, "c": 12.198, "beta": 98.84}, "sites": [["Tl", "2e", 0.0979, 0.25, 0.3493], ["Tl", "2e", 0.1883, 0.25, 0.8521], ["Tl", "2e", 0.674, 0.25, 0.8887], ["Pm", "2e", 0.6083, 0.25, 0.3824], ["Se", "2e", 0.1638, 0.25, 0.6014], ["Se", "2e", 0.5703, 0.25, 0.142], ["Se", "2e", 0.6233, 0.25, 0.625]], "relaxed_in": "r²SCAN+rVV10", "starting_structure": "a calculated one from the Alexandria database"}, "ground_state": {"method": "r²SCAN+rVV10", "program": "our DFT code", "energy_above_hull_meV_per_atom": 12, "band_gap_eV": 1.17, "band_gap_with_spin_orbit_eV": 1.06, "magnetic_order_without_4f_moments": "none"}, "notes_on_the_results": {"notes": ["The gap with spin–orbit coupling is HSE06's, less the 0.11 eV that the coupling takes from the gap in VASP's r²SCAN on this structure. That is only an estimate, and may be too wide, since VASP's band edges weren't searched for. The least direct gap with it is estimated in the same way. The coupling can't be added in our DFT code, since our PAW files with 4f electrons in the core are only scalar-relativistic.", "The remaining notes are on the crystal's structure and ground state.", "The ground state's band edges weren't searched for again with spin–orbit coupling, so its gap with that may be too wide."]}, "run_times": {"this_property": ["Our DFT code, HSE06 single point with band energies (14 atoms, 36 k-points, bands at 7 k-points): 55 min on 32 vCPUs (Intel Xeon)."]}}